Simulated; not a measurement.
{"formula": "Sr3Mn2RhO9", "space_group": "P-3m1", "property": "band gap", "method": {"name": "HSE06, without phonons or spin–orbit coupling", "program": "dft", "known_error": "In our tests HSE06 left no gap in two magnets that are measured to have one of about 1 eV or more."}, "notes": ["The calculation keeps the crystal's symmetry, so it could miss a gap that needs orbitals or charges to order, or atoms to pair.", "Spin–orbit coupling, which is left out, can open a gap in a partly filled 4d or 5d shell.", "An atomic sphere holds only a third to three quarters of a 4d or 5d ion's spin.", "The remaining notes are on the crystal's structure and ground state.", "r²SCAN+U can choose the wrong magnetic order, or give one to a crystal that really has none."], "caution": "Some of these results are doubtful; see the notes after them.", "structure": {"cell": {"a": 5.45, "c": 6.689}, "sites": [["Sr", "1a", 0, 0, 0], ["Sr", "2d", "1/3", "2/3", 0.3311], ["Mn", "2d", "1/3", "2/3", 0.8385], ["Rh", "1b", 0, 0, 0.5], ["O", "3e", 0.5, 0, 0], ["O", "6i", 0.1699, 0.8301, 0.6702]], "relaxed_in": "r²SCAN+U (U = 1.7 eV on Mn)", "starting_structure": "a calculated one from the Alexandria database"}, "values": {"band_gap_eV": 0.0, "sizes_of_the_largest_moments_within_atomic_spheres_μB": {"Mn": 2.58, "Rh": 0.61}}, "ground_state": {"method": "r²SCAN+U", "program": "dft", "energy_above_hull_meV_per_atom": 56, "band_gap_eV": 0.0, "magnetic_order": "ferromagnetic"}, "notes_on_the_results": {"notes": ["Those differ slightly, which adds to the error of any difference between the runs, and can by itself fail a check.", "It isn't counted as a half-metal in HSE06: the minority spin has a gap of 0.13 eV, but the Fermi level lies at or beyond its lower edge.", "HSE06's run for the gap ends with other moments than the ground state's: the net moment per formula unit goes from 7.92 to 7.14 μB.", "The remaining notes are on the crystal's structure and ground state.", "The crystal comes out as a metal with its U, which suits insulators: a U favours moments, and an order of charges or orbitals that would open a gap can be missed.", "The ground state leaves out spin–orbit coupling, which is strong on Rh, and can change or remove the moments, and with them the order and any gap."]}, "run_times": {"this_property": ["HSE06 single point with band energies, 2 runs (15 atoms, 100 k-points, bands at 6 k-points, spin-polarised): 71 s to 1.9 min each on 16 vCPUs (AMD EPYC).", "PBEsol+U single point, 3 runs (15 atoms, 18 k-points, spin-polarised): 8 to 17 s each on 4 vCPUs (AMD EPYC), summing to 39 s.", "PBEsol+U search for the lowest filling of the orbitals (15 atoms, 18 k-points, spin-polarised, light settings): 2.2 min on 4 vCPUs (AMD EPYC).", "PBEsol+U single point, 5 runs (15 atoms, 18 k-points, spin-polarised): 9 to 12 s each on 4 vCPUs (AMD EPYC), summing to 50 s.", "Together these used 63 vCPU-minutes."]}}